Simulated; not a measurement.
{"formula": "CdZnSe2", "space_group": "P3m1", "property": "point defect", "of": {"defect": "Zn on Cd's site"}, "method": {"name": "HSE06 supercell at one k-point, with the atoms held where r²SCAN+rVV10 left them after a search in PBEsol, and corrected for its size", "program": "VASP 6.6.1, with our DFT code for the band gap and the permittivities, and pydefect 0.10.1 for the correction"}, "notes": ["Charges from +2 to −2 were calculated, in a supercell of 48 atoms whose images lie 10.7 Å apart. There, at one mean-value k-point, away from Γ, VASP relaxed 16 defect structures with PBEsol, and then, with r²SCAN+rVV10, the best at each charge that the defect held. A relaxation stops, often at its first step in the second functional, once it is predicted to gain under 4 meV more in the first or 8 meV in the second, and that gain is counted. One that runs out of steps may have up to 50 meV left. The size correction (after Kumagai and Oba) uses a static permittivity of 9.5 to 9.7 by axis.", "VASP then ran HSE06 on one of the defect's structures and on the perfect cell, with the atoms held. Those are the states that were stable in r²SCAN or might become so, and the hybrid hasn't tested any other charge. The valence-band top is the perfect cell's highest level, moved by r²SCAN's step from its k-point to the true top, and the gap of 1.8 eV is HSE06's by our DFT code.", "An electron that might trap itself beside it wasn't sought. Only the nearest neighbours are listed, so longer bonds may be left out.", "The remaining notes are on the crystal's structure and ground state.", "The gap in r²SCAN+rVV10 is typically 20 to 30% too narrow, by our tests."], "structure": {"cell": {"a": 4.13, "c": 6.857}, "sites": [["Cd", "1a", 0, 0, 0], ["Zn", "1b", "1/3", "2/3", 0.492], ["Se", "1a", 0, 0, 0.3836], ["Se", "1b", "1/3", "2/3", 0.8476]], "relaxed_in": "r²SCAN+rVV10", "starting_structure": "a calculated one from the Open Quantum Materials Database"}, "values": {"host_band_gap_eV": 1.76, "stable_charges": [0], "transition_levels": []}, "ground_state": {"method": "r²SCAN+rVV10", "program": "our DFT code", "energy_above_hull_meV_per_atom": 29, "magnetic_order": "none"}, "notes_on_the_results": {"notes": ["The defect is neutral at every Fermi level, with no level found in the gap. No positive state was found to be stable in the gap. No negative state was found to be stable in the gap.", "Counting from the valence-band top, the study from r²SCAN+rVV10's energies, in the same gap, has no level in the gap.", "At a charge of 0, it has 4 Se at 2.44 to 2.50 Å, where Cd had 4 Se at 2.60 to 2.63 Å.", "The remaining notes are on the crystal's structure and ground state.", "Another structure of this formula, one built by analogy in space group I-42d, lies 25 meV per atom below the crystal."], "on_the_method": {"known_error": "This sort of defect wasn't checked systematically, but donors' levels deeper than 0.1 eV were 0.3 eV from measured ones on average, and anion vacancies' 0.5 eV."}}, "run_times": {"this_property": ["Our DFT code, r²SCAN single point, 2 runs (4 atoms): 5 s (144 k-points) and 8 s (450 k-points) on 4 vCPUs (AMD EPYC).", "Our DFT code, r²SCAN single point with band energies, 2 runs (4 atoms, 144 k-points): 7 s (bands at 4 k-points) and 10 s (bands at 82 k-points) on 4 vCPUs (AMD EPYC).", "Our DFT code, HSE06 single point (4 atoms, 196 k-points): 22 s on 16 vCPUs (Intel Xeon).", "Our DFT code, r²SCAN single point with band energies (4 atoms, 240 k-points, bands at 4 k-points): 9 s on 4 vCPUs (Intel Xeon).", "Our DFT code, r²SCAN DFPT Γ-point phonons, permittivity and Born charges with their ground state (4 atoms, 288 k-points, 648-point k-mesh for the density and further k-points of its own for the field's response): 41 s on 16 vCPUs (Intel Xeon).", "pydefect, finite-size charge corrections, 14 runs: 2 to 3 s each on 4 vCPUs, summing to 30 s.", "Its runs, timed or not, include those on the perfect crystal, and the semilocal search for the defect's structures."]}}